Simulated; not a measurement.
{"material": "amorphous SiO₂/largely crystalline HfO₂ with an oxide layer of 75% Nb and 25% Ga", "family": "dipole layers between amorphous silica and largely crystalline hafnia", "design": {"dopant": "Ga", "codopant": "Nb", "share": 75}, "added_cations_1e14_per_cm2": {"Ga": 1.81, "Nb": 5.44}, "method": "Learned potentials made this structure. NEP89 quenched the two films, and PET-MAD relaxed them, and then, with every mass set to 25 u, melted the middle of the stack at 5000 K, held it at 3200 K for 4.5 ps, cooled it to 1400 K in 9 ps and then to 100 K, and relaxed it. r²SCAN at 500 eV (PAW, Γ point, dipole correction) then relaxed it for up to 12 steps, towards 0.12 eV/Å. Atoms tagged 0 stayed where the potentials put them, and those tagged 2 moved as one body. The undoped stacks' and crystalline oxides' values were calculated beforehand in the DFT code, with the same PAW files. A threshold shift is the vacuum step of a blank, which is the same stack with a layer of HfO₂, less this stack's.", "check_against_measurements": "This method missed its check: for six elements, differences between mean shifts were 0.32 V off, where 0.25 was allowed and predicting no change gives 0.44. That supports a large change's direction, and not its size. The other quantities are unchecked. No measured shift was compared for Ga. No measured shift was compared for Nb.", "limits": "There is no silicon channel, gate metal or fixed charge, and the layer was put at the interface by hand. The potentials have no explicit long-range electrostatics. PET-MAD's energies favour large dipoles more than r²SCAN's do, so it probably exaggerates differences between layers. The slab's free faces can set its gap. The melt's height is fixed by an assumed volume for each oxide, which the added thickness mostly repeats.", "note": "This is one small glass. Its step scatters from glass to glass by 0.6 to 1.2 V, depending on the layer, so only the mean of many is a prediction. A state's shares are as the DFT code divides it among the atoms, and another division would give other shares.", "zero_of_the_shifts": "The blank only adds HfO₂ to HfO₂, which should shift nothing, yet its vacuum step lies 0.26 ± 0.05 V from that of the stack with no layer, for an unknown cause. So the zero of these shifts is unsure by about that much, and those from the blank were mostly more negative than the measured ones. This layer's mean shift is negative from the blank and positive from the stack with no layer, so the calculation doesn't show which way it moves a threshold.", "threshold_shift_of_all_cells_V": {"mean": -0.053, "standard_error": 0.064, "cells": 125, "mean_from_the_stack_with_no_layer": 0.201}, "r2SCAN": {"vacuum_step_hafnia_less_silica_eV": -2.132, "slab_gap_eV": 3.231, "highest_filled_state_shares": {"O": 0.95, "Si": 0.0, "Hf": 0.05, "Ga": 0.0, "Nb": 0.01}, "lowest_empty_state_shares": {"O": 0.33, "Si": 0.0, "Hf": 0.1, "Ga": 0.0, "Nb": 0.57}, "threshold_shift_V": 0.355, "largest_force_left_eV_per_angstrom": 0.08, "dopants": {"Ga": {"effective_coordination_number": 3.91, "oxygen_bond_angstrom": 1.85, "share_of_its_oxygens_on_Si": 0.5, "share_of_its_oxygens_on_Hf": 0.38}, "Nb": {"effective_coordination_number": 4.79, "oxygen_bond_angstrom": 1.932, "share_of_its_oxygens_on_Si": 0.15, "share_of_its_oxygens_on_Hf": 0.74}}, "Si_O_Si_bridges": 40, "oxygens_on_one_Si": 16, "O_O_bonds": 0}, "structure_from_the_learned_potentials": {"cell_angstrom": [10.5, 10.5, 30.0], "elements": "O O Si O Si Si Si O O O O Si O O O O O O O Si O Si O Si O Si Si O O Si O Si O O O O O Si O O Si O Si Si O O Si O O O O Si Si O O O Si O Si O O O O O O O O Si O Si Si O O O O O Hf O O Hf Hf Hf O O Hf O O O O O Hf O O Hf Hf Hf Hf O O O O O Hf O Hf O O O Hf O O O O O O O Hf Hf Hf Hf Hf O Hf Hf O O O O O O Hf O O Hf O O O Hf O O Hf O O O Ga O Nb O O O O O O Nb O O Nb O O O Nb O O O Nb O Ga O O Nb", "tags": "10101110010010010110101010010010010000111011101000000100111001110110001011212111111121122221121212111121122121122222111111212111111121111221111111111111111111111111111111", "positions_angstrom": [[3.512, 1.276, 10.134], [4.858, 1.587, 7.719], [5.021, 6.906, 9.592], [4.294, 5.002, 6.798], [2.222, 1.019, 11.193], [9.548, 5.861, 13.9], [4.223, 1.34, 17.096], [9.667, 4.363, 6.202], [8.791, 8.791, 8.345], [0.962, 5.068, 17.177], [9.619, 6.216, 7.865], [8.195, 3.984, 6.823], [4.293, 5.97, 10.661], [8.882, 0.385, 5.251], [7.023, 5.058, 6.467], [7.587, 4.907, 10.719], [2.601, 3.229, 5.986], [0.029, 8.94, 12.406], [9.261, 2.904, 10.647], [2.325, 1.642, 6.087], [9.024, 6.437, 15.321], [7.65, 1.052, 6.097], [1.458, 7.829, 16.398], [9.894, 7.629, 8.602], [1.672, 9.995, 14.338], [5.708, 5.776, 7.054], [1.197, 8.036, 6.326], [7.319, 9.346, 20.234], [0.794, 8.129, 7.923], [0.125, 5.529, 6.772], [5.796, 8.072, 10.379], [8.999, 10.402, 8.351], [2.305, 1.253, 7.69], [4.532, 3.432, 11.424], [0.942, 1.291, 5.344], [7.701, 0.554, 7.649], [5.988, 5.991, 8.642], [3.509, 1.893, 8.597], [6.17, 0.051, 11.167], [4.021, 8.508, 15.674], [4.278, 4.94, 11.881], [0.524, 9.231, 5.473], [6.405, 8.989, 11.58], [1.551, 9.169, 12.941], [4.618, 1.244, 13.043], [8.339, 3.732, 8.42], [2.175, 6.144, 13.618], [3.242, 3.494, 8.606], [4.696, 9.592, 7.163], [5.389, 7.23, 6.393], [7.774, 2.646, 6.044], [4.857, 0.524, 6.462], [4.173, 8.086, 7.07], [2.19, 7.669, 13.088], [3.883, 7.493, 8.564], [3.593, 0.827, 5.478], [7.916, 3.524, 9.939], [7.025, 8.831, 15.904], [9.422, 8.026, 11.661], [1.544, 5.079, 7.432], [6.196, 0.616, 5.563], [0.869, 1.235, 10.346], [6.973, 2.755, 12.661], [9.987, 7.494, 10.227], [0.556, 6.672, 5.705], [9.066, 0.376, 9.882], [8.719, 4.475, 13.507], [10.387, 0.167, 5.831], [2.803, 8.039, 6.21], [2.924, 4.26, 7.201], [9.839, 1.408, 10.856], [10.269, 0.291, 7.441], [3.478, 0.962, 15.728], [8.439, 0.812, 21.932], [6.119, 4.464, 22.925], [8.416, 1.068, 17.87], [1.844, 6.211, 23.902], [5.172, 2.721, 21.466], [2.553, 6.186, 21.919], [1.399, 5.952, 20.15], [5.243, 6.041, 18.933], [5.111, 9.636, 19.406], [0.65, 5.65, 13.963], [8.573, 7.9, 21.902], [9.529, 0.962, 23.68], [8.053, 2.737, 20.405], [4.417, 10.362, 17.697], [6.117, 0.964, 22.933], [8.315, 2.712, 24.027], [3.173, 7.962, 23.864], [7.007, 6.217, 22.307], [5.742, 8.695, 13.003], [6.224, 0.973, 19.667], [1.844, 9.708, 23.906], [4.018, 8.0, 21.989], [7.007, 2.713, 22.308], [2.45, 9.522, 16.204], [8.313, 6.206, 24.023], [3.677, 4.09, 20.01], [3.41, 8.605, 20.1], [9.753, 5.958, 19.656], [9.762, 9.686, 19.761], [9.531, 4.462, 23.667], [3.396, 2.387, 18.045], [7.642, 2.366, 16.647], [3.169, 0.96, 23.853], [0.092, 2.704, 22.964], [5.561, 7.916, 18.64], [7.007, 9.714, 22.311], [8.464, 4.612, 21.893], [5.001, 6.238, 21.25], [8.312, 9.708, 24.033], [0.091, 6.21, 22.966], [0.091, 9.708, 22.975], [6.116, 7.964, 22.934], [0.804, 4.457, 24.74], [4.096, 4.447, 22.016], [4.104, 0.981, 22.119], [8.645, 2.291, 13.73], [3.096, 2.106, 14.087], [5.048, 2.627, 19.342], [8.771, 3.847, 18.017], [9.529, 7.962, 23.676], [1.947, 2.475, 19.773], [3.171, 4.464, 23.852], [6.758, 4.036, 15.625], [8.72, 7.92, 18.037], [0.586, 7.826, 20.373], [4.452, 5.348, 17.075], [6.163, 6.65, 15.073], [2.477, 6.277, 16.835], [2.593, 9.75, 22.071], [0.804, 0.962, 24.749], [8.319, 0.692, 19.758], [7.377, 6.346, 20.212], [0.923, 1.021, 20.525], [2.864, 6.341, 18.838], [1.843, 2.709, 23.9], [0.803, 7.957, 24.747], [5.082, 9.72, 21.548], [1.486, 9.698, 19.978], [1.593, 2.893, 15.335], [2.116, 2.079, 12.387], [2.718, 2.724, 22.06], [5.574, 8.432, 14.767], [0.761, 2.286, 18.068], [8.305, 4.544, 19.659], [6.681, 2.492, 10.048], [1.791, 9.963, 18.086], [0.909, 4.081, 20.281], [8.016, 8.781, 11.55], [5.654, 2.129, 17.243], [2.34, 10.003, 11.77], [5.622, 1.815, 11.576], [4.255, 3.567, 14.602], [2.814, 5.119, 12.547], [5.259, 4.983, 15.329], [9.612, 1.15, 12.45], [6.299, 4.239, 19.316], [9.117, 6.765, 12.644], [0.431, 3.349, 16.658], [9.4, 2.931, 15.572], [7.567, 1.309, 14.978], [5.51, 5.294, 12.966], [7.743, 7.243, 16.526], [6.902, 6.008, 17.586], [7.169, 4.686, 12.436], [3.632, 1.075, 20.139], [3.119, 5.946, 14.923], [9.064, 7.889, 19.905]]}, "structure_after_r2SCAN": {"cell_angstrom": [10.5, 10.5, 30.0], "elements": "O O Si O Si Si Si O O O O Si O O O O O O O Si O Si O Si O Si Si O O Si O Si O O O O O Si O O Si O Si Si O O Si O O O O Si Si O O O Si O Si O O O O O O O O Si O Si Si O O O O O Hf O O Hf Hf Hf O O Hf O O O O O Hf O O Hf Hf Hf Hf O O O O O Hf O Hf O O O Hf O O O O O O O Hf Hf Hf Hf Hf O Hf Hf O O O O O O Hf O O Hf O O O Hf O O Hf O O O Ga O Nb O O O O O O Nb O O Nb O O O Nb O O O Nb O Ga O O Nb", "tags": "10101110010010010110101010010010010000111011101000000100111001110110001011212111111121122221121212111121122121122222111111212111111121111221111111111111111111111111111111", "positions_angstrom": [[3.563, 1.191, 10.095], [4.858, 1.587, 7.719], [5.006, 6.866, 9.598], [4.294, 5.002, 6.798], [2.289, 0.863, 11.139], [9.65, 5.709, 13.842], [4.602, 1.009, 17.04], [9.667, 4.363, 6.202], [8.791, 8.791, 8.345], [1.405, 4.831, 17.002], [9.619, 6.216, 7.865], [8.195, 3.984, 6.823], [4.286, 5.871, 10.624], [8.882, 0.385, 5.251], [7.023, 5.058, 6.467], [7.584, 4.809, 10.722], [2.601, 3.229, 5.986], [0.105, 8.896, 12.423], [9.381, 2.89, 10.602], [2.325, 1.642, 6.087], [9.172, 6.302, 15.27], [7.65, 1.052, 6.097], [1.582, 7.647, 16.434], [9.894, 7.629, 8.602], [1.955, 9.844, 14.242], [5.708, 5.776, 7.054], [1.197, 8.036, 6.326], [7.82, 9.018, 20.143], [0.794, 8.129, 7.923], [0.125, 5.529, 6.772], [5.807, 7.95, 10.465], [8.999, 10.402, 8.351], [2.305, 1.253, 7.69], [4.613, 3.299, 11.302], [0.942, 1.291, 5.344], [7.701, 0.554, 7.649], [5.988, 5.991, 8.642], [3.509, 1.893, 8.597], [6.239, -0.102, 11.173], [4.128, 8.05, 15.873], [4.293, 4.779, 11.788], [0.524, 9.231, 5.473], [6.435, 8.855, 11.657], [1.667, 9.01, 12.857], [4.752, 1.073, 12.99], [8.339, 3.732, 8.42], [2.233, 5.932, 13.539], [3.242, 3.494, 8.606], [4.696, 9.592, 7.163], [5.389, 7.23, 6.393], [7.774, 2.646, 6.044], [4.857, 0.524, 6.462], [4.173, 8.086, 7.07], [2.214, 7.478, 13.038], [3.883, 7.493, 8.564], [3.593, 0.827, 5.478], [7.989, 3.455, 9.935], [7.094, 8.557, 15.973], [9.493, 7.972, 11.682], [1.544, 5.079, 7.432], [6.196, 0.616, 5.563], [0.949, 1.165, 10.303], [7.034, 2.6, 12.653], [10.02, 7.504, 10.219], [0.556, 6.672, 5.705], [9.098, 0.356, 9.886], [8.76, 4.377, 13.446], [10.387, 0.167, 5.831], [2.803, 8.039, 6.21], [2.924, 4.26, 7.201], [9.928, 1.379, 10.815], [10.269, 0.291, 7.441], [3.862, 0.583, 15.687], [8.931, 0.496, 21.834], [6.612, 4.146, 22.838], [8.833, 0.87, 17.774], [2.338, 5.892, 23.815], [5.656, 2.404, 21.396], [3.043, 5.894, 21.846], [1.843, 5.685, 20.104], [5.56, 5.627, 18.804], [5.606, 9.274, 19.32], [0.735, 5.403, 13.92], [9.064, 7.595, 21.819], [10.023, 0.644, 23.593], [8.556, 2.441, 20.322], [4.948, 10.078, 17.673], [6.611, 0.645, 22.845], [8.809, 2.393, 23.939], [3.667, 7.644, 23.776], [7.5, 5.898, 22.22], [5.753, 8.57, 13.087], [6.722, 0.659, 19.634], [2.338, 9.389, 23.818], [4.508, 7.672, 21.905], [7.501, 2.395, 22.22], [2.608, 9.282, 16.15], [8.807, 5.888, 23.935], [4.18, 3.811, 19.908], [3.88, 8.319, 20.019], [10.232, 5.676, 19.577], [10.241, 9.4, 19.6], [10.025, 4.144, 23.58], [3.768, 2.035, 18.001], [7.97, 2.165, 16.596], [3.663, 0.642, 23.766], [0.586, 2.386, 22.876], [5.982, 7.512, 18.596], [7.501, 9.396, 22.223], [8.961, 4.304, 21.804], [5.485, 5.914, 21.185], [8.806, 9.39, 23.946], [0.585, 5.891, 22.879], [0.585, 9.39, 22.888], [6.61, 7.646, 22.847], [1.298, 4.139, 24.652], [4.591, 4.127, 21.936], [4.602, 0.658, 22.04], [8.757, 2.206, 13.687], [3.194, 1.734, 14.099], [5.48, 2.263, 19.269], [9.222, 3.647, 17.922], [10.023, 7.644, 23.588], [2.366, 2.194, 19.721], [3.665, 4.146, 23.764], [6.891, 3.687, 15.431], [9.024, 7.589, 17.99], [1.044, 7.562, 20.336], [4.72, 5.058, 16.942], [6.338, 6.366, 15.016], [2.839, 6.202, 16.729], [3.08, 9.438, 21.994], [1.298, 0.644, 24.662], [8.798, 0.404, 19.648], [7.871, 6.026, 20.152], [1.378, 0.726, 20.507], [3.257, 6.068, 18.758], [2.337, 2.391, 23.813], [1.296, 7.638, 24.66], [5.576, 9.395, 21.464], [1.957, 9.421, 19.939], [1.748, 2.418, 15.41], [2.223, 1.844, 12.398], [3.215, 2.412, 21.987], [5.677, 8.11, 14.829], [1.062, 2.159, 18.136], [8.752, 4.27, 19.602], [6.827, 2.339, 10.05], [2.233, 9.796, 18.048], [1.416, 3.816, 20.347], [8.047, 8.657, 11.662], [6.014, 1.858, 17.195], [2.418, 9.814, 11.64], [5.691, 1.672, 11.502], [4.262, 3.292, 14.571], [2.82, 4.924, 12.431], [5.406, 4.66, 15.167], [9.743, 1.111, 12.405], [6.746, 3.899, 19.265], [9.305, 6.663, 12.612], [0.667, 3.161, 16.676], [9.624, 2.868, 15.477], [7.866, 1.088, 14.97], [5.5, 5.095, 12.93], [7.91, 6.992, 16.526], [7.191, 5.601, 17.479], [7.182, 4.511, 12.419], [4.085, 0.777, 20.087], [3.232, 5.734, 14.798], [9.527, 7.602, 19.804]]}, "run_times": ["melt and quench of 2 cells with the learned potential PET-MAD, 64 runs (170 atoms): 2,083 to 6,668 s each on 4 vCPUs (AMD EPYC, Intel Xeon).", "r²SCAN relaxation, 128 runs (170 atoms): 102 to 1,479 s each on 16 vCPUs (AMD EPYC, Intel Xeon).", "HSE06 single point, 4 runs (170 atoms): 487 to 857 s each on 16 vCPUs (AMD EPYC, Intel Xeon)."]}